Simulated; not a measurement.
{"formula": "PtCuAu2", "space_group": "R3m", "property": "optical response and colour of a metal", "method": {"name": "r²SCAN", "program": "dft", "known_error": "In our tests on 21 metals, its reflectance near 633 nm missed the measured one by 4 percentage points in the median, but by 19 to 28 in copper, TiN and AuAl₂, and in an earlier test by 38 in VN."}, "notes": ["The spectrum is that of independent particles, without local fields or spin–orbit coupling. The free electrons' damping isn't calculated, but taken as 0.1 eV. The transitions between bands are smeared by 0.1 eV, and their lifetimes, which would smooth peaks and dips, are left out.", "A reflectance is a flat surface's at normal incidence, and the colour is that of its mirror reflection in daylight. They and ε are means over polarisations. The film is free-standing and has that mean ε, and the sunlight is AM1.5G. The sphere is far smaller than the wavelength, and a value for a range is a mean over photon energy.", "r²SCAN puts the filled d bands of Cu and Au too high, so any transitions from them begin too low, in a true metal by some tenths of an eV.", "The lowest plasmon is taken as the first energy at which ε₁ rises through zero with an ε₂ under 2, or under 5 if that zero is sharp."], "structure": {"cell": {"a": 2.813, "c": 27.293}, "sites": [["Pt", "3a", 0, 0, 0], ["Cu", "3a", 0, 0, 0.2587], ["Au", "3a", 0, 0, 0.5142], ["Au", "3a", 0, 0, 0.7554]], "relaxed_in": "r²SCAN", "starting_structure": "a calculated one from the Alexandria database"}, "values": {"unscreened_plasma_energy_of_free_electrons_eV": 7.19, "least_unscreened_plasma_energy_over_polarisations_eV": 6.26, "polarisation_of_plasmon_and_onset": "across c", "lowest_plasmon_eV": null, "interband_onset_eV": null, "reflectance_percent": {"450 nm": 57, "550 nm": 63, "633 nm": 67, "650 nm": 68}, "permittivity_at_633_nm": {"ε1": -11, "ε2": 14}, "interband_ε2": {"0.5 eV": 73, "0.75 eV": 48, "1 eV": 24, "1.25 eV": 20, "1.5 eV": 16, "2 eV": 13, "3 eV": 8.6, "5 eV": 5.1}, "plasmonic_quality_−ε1/ε2_at_633_nm": 0.75, "colour_CIELAB": {"L*": 83, "a*": 1, "b*": 5, "C*": 5}, "sunlight_absorbed_by_an_opaque_piece_percent": 28, "daylight_through_a_10_nm_film_percent": 30, "width_of_hyperbolic_range_eV": 0.0, "absorption_of_a_small_sphere_in_water_um2_per_um3": {"400 to 700 nm": 22, "700 to 1350 nm": 3.6}, "mean_interband_ε2_from_800_to_2500_nm": 34}, "ground_state": {"method": "r²SCAN", "program": "dft", "energy_above_hull_meV_per_atom": 51, "magnetic_order": "none"}, "notes_on_the_results": {"notes": ["The free electrons' plasma energy is 7.19 eV (7.6 across c and 6.3 along c). The plasmon is given for light polarised across c, where the crystal conducts best. That polarisation's ε₁ first rises through zero at 5.47 eV, but with an ε₂ of 5.0 that is too damped to count as a plasmon. With such a loss a zero counts only if its width is under a fifth of its energy, and this one's width is more than that energy. That polarisation has no plasmon up to 24 eV.", "For light polarised across c, the ε₂ of the transitions between bands is already over 1 at 0.3 eV, the lowest energy that is looked at, so no onset is given.", "The absorption of a small sphere of it in water has no strong, clear peak between 0.5 and 5 eV, but rises to 76 μm² per μm³ by 5 eV. The sphere's plasmon needs ε₁ near −3.5 and a small ε₂.", "From 5.06 eV to 5.47 eV, ε₁ is negative for one polarisation and positive for another. But to count as hyperbolic it has to be larger in size than ε₂ in both, and no such range is 0.05 eV wide. Within that stretch it comes nearest at 5.16 eV, where ε is −0.24 + 5.1i across c and 0.24 + 5.0i along c."]}, "run_times": {"this_property": ["r²SCAN single point with independent-particle optics (4 atoms, 1,024 k-points, 65 bands, k·p interpolation between the k-points): 88 s on 4 vCPUs (Intel Xeon)."]}}